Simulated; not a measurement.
{"series": "Scattering at the faces of Al3Nb (D022), flat and bare", "what_changes": "the face", "about": "These values are gathered from the members' own records, and the series may have further members that aren't given here. A pair of members is compared in the methods that have both. The methods disagree on it if two put it in opposite orders, each by more than any stated margin, and it's otherwise too close to tell if one is within that margin. Signs are counted likewise. A percentage is null where the mean size is within the margin. Agreement between methods doesn't show that they're right.", "quantities": [{"quantity": "drift_lost", "methods_and_checks": ["Plane-wave PAW DFT in the DFT code gave the probabilities with which the face reflects each Bloch state at the Fermi level of a half-infinite crystal into each other one. Boltzmann's equation then gave what that costs a current along the face, with the crystal's own band velocities and one mean free path for all states. Nothing is fitted. Each face is flat, and was relaxed in r²SCAN in its smallest repeat. All methods share those structures. Faces and their endings were chosen by their geometry, and not by their energies. drift_lost is 0 for a face that keeps every electron's velocity along it, and 1 for a diffuse one, and it passes 1 where electrons are turned back. One minus it is the specularity that gives a thick film the same resistivity under Fuchs' boundary condition on this crystal's own Fermi surface. That isn't the one that the free-electron formula would fit, nor the share that keeps its wavevector. The added resistivity times the thickness is for one such face on a film that is much thicker than the mean free path, and doesn't depend on that path. Both are means over the current's directions in the face, unless one is named. A point defect's cross-section is the rise in drift_lost over the flat bare face's, times the area for each defect. The atoms are frozen. Left out are roughness on scales beyond the cell, any conduction by surface states or by a covering layer itself, collisions while an electron lingers at the face, and a thin film's own quantised bands. This method missed its lab check. The main method differed from 14 measured rises in resistivity of thin single-crystal films, of 6 elemental metals, by a factor of 1.8 on average (all too low), with a guessed roughness or cover and the other face diffuse. In the one magnet it was over fourfold too low. It differed from 12 measured effects of covering or roughening a face by a factor of 2.0 on average, and on differences between one metal's covers did hardly better than predicting none. Nearly all of those measurements are from one laboratory. No compound has a firm check. Earlier calculations of scattering at faces missed too. For adsorbates in eight small cells, a cutoff of 570 eV, a thicker slab and a denser self-consistent mesh each moved drift_lost by at most 1.5%, four times the summed k-points by at most 3% (but one bare face's by 7%), and a deeper and finer relaxation by at most 6%. Cells 1.5 times as wide moved it by at most 3% for four rough faces and by +13% for an oxidised one, and raised four lone adsorbates' cross-sections by 0 to 23%. A smearing of 0.2 eV can itself change a face's reflections. Quantum wave packets, in tight-binding models fitted to DFT, were run on wide unrelaxed films 4 to 10 nm thick, with a lifetime of 15 fs. Their rise over the bulk's resistivity was the following multiple of this model's for the same finite film: 1.07 to 1.4 for rough Cu(111) and Cu(100), 1.4 to 1.6 for rough Rh(111), 1.6 to 2.4 for rough Mo(100), 0.8 to 0.9 for flat Cu(111), 1.2 to 1.3 for flat Rh(111), and 1.6 to 1.9 for flat Mo(100). On flat Cu(100) they gave a rise of 2 to 4%, where this model gives under 0.5%."], "members": [{"member": "Al3Nb(001), ending in Al", "note": "Its values are averaged over the thermal window at 300 K, and aren't the Fermi level's alone. With one lifetime in place of one path, its drift_lost in r²SCAN is 0.04.", "r²SCAN": 0.018, "PBEsol": 0.02, "LAK": 0.02}, {"member": "Al3Nb(001), ending in Al and Nb", "note": "Its values are averaged over the thermal window at 300 K, and aren't the Fermi level's alone. With one lifetime in place of one path, its drift_lost in r²SCAN is 0.03.", "r²SCAN": 0.011, "PBEsol": 0.014, "LAK": 0.013}, {"member": "Al3Nb(101), ending in Al that lies 0.88 Å above the next layer, of Al (cut 1)", "note": "Its values are averaged over the thermal window at 300 K, and aren't the Fermi level's alone. With one lifetime in place of one path, its drift_lost in r²SCAN is 0.50.", "r²SCAN": 0.481, "PBEsol": 0.512, "LAK": 0.466}, {"member": "Al3Nb(101), ending in Al that lies 0.88 Å above the next layer, of Nb", "note": "Its values are averaged over the thermal window at 300 K, and aren't the Fermi level's alone. With one lifetime in place of one path, its drift_lost in r²SCAN is 0.50.", "r²SCAN": 0.48, "PBEsol": 0.509, "LAK": 0.462}, {"member": "Al3Nb(112)", "note": "Its values are averaged over the thermal window at 300 K, and aren't the Fermi level's alone. With one lifetime in place of one path, its drift_lost in r²SCAN is 0.64.", "r²SCAN": 0.693, "PBEsol": 0.714, "LAK": 0.674}], "agreement": {"margin": 0.02, "all methods": {"on_each_member's_sign": {"agree": 3, "disagree": 0, "too_close_to_tell": 2}, "on_each_pair's_order": {"agree": 8, "disagree": 0, "too_close_to_tell": 2}}, "PBEsol against r²SCAN": {"on_each_member's_sign": {"agree": 3, "disagree": 0, "too_close_to_tell": 2}, "on_each_pair's_order": {"agree": 8, "disagree": 0, "too_close_to_tell": 2}, "mean_difference": 0.0172, "mean_absolute_difference_as_percent_of_the_mean_size": 5.1, "mean_absolute_difference_in_changes_between_members_as_percent_of_their_mean_size": 4.6}, "LAK against r²SCAN": {"on_each_member's_sign": {"agree": 3, "disagree": 0, "too_close_to_tell": 2}, "on_each_pair's_order": {"agree": 8, "disagree": 0, "too_close_to_tell": 2}, "mean_difference": -0.0096, "mean_absolute_difference_as_percent_of_the_mean_size": 3.3, "mean_absolute_difference_in_changes_between_members_as_percent_of_their_mean_size": 3.4}}}, {"quantity": "one face's added resistivity times the film's thickness, in µΩ cm nm", "methods_and_checks": ["Plane-wave PAW DFT in the DFT code gave the probabilities with which the face reflects each Bloch state at the Fermi level of a half-infinite crystal into each other one. Boltzmann's equation then gave what that costs a current along the face, with the crystal's own band velocities and one mean free path for all states. Nothing is fitted. Each face is flat, and was relaxed in r²SCAN in its smallest repeat. All methods share those structures. Faces and their endings were chosen by their geometry, and not by their energies. drift_lost is 0 for a face that keeps every electron's velocity along it, and 1 for a diffuse one, and it passes 1 where electrons are turned back. One minus it is the specularity that gives a thick film the same resistivity under Fuchs' boundary condition on this crystal's own Fermi surface. That isn't the one that the free-electron formula would fit, nor the share that keeps its wavevector. The added resistivity times the thickness is for one such face on a film that is much thicker than the mean free path, and doesn't depend on that path. Both are means over the current's directions in the face, unless one is named. A point defect's cross-section is the rise in drift_lost over the flat bare face's, times the area for each defect. The atoms are frozen. Left out are roughness on scales beyond the cell, any conduction by surface states or by a covering layer itself, collisions while an electron lingers at the face, and a thin film's own quantised bands. This method missed its lab check. The main method differed from 14 measured rises in resistivity of thin single-crystal films, of 6 elemental metals, by a factor of 1.8 on average (all too low), with a guessed roughness or cover and the other face diffuse. In the one magnet it was over fourfold too low. It differed from 12 measured effects of covering or roughening a face by a factor of 2.0 on average, and on differences between one metal's covers did hardly better than predicting none. Nearly all of those measurements are from one laboratory. No compound has a firm check. Earlier calculations of scattering at faces missed too. For adsorbates in eight small cells, a cutoff of 570 eV, a thicker slab and a denser self-consistent mesh each moved drift_lost by at most 1.5%, four times the summed k-points by at most 3% (but one bare face's by 7%), and a deeper and finer relaxation by at most 6%. Cells 1.5 times as wide moved it by at most 3% for four rough faces and by +13% for an oxidised one, and raised four lone adsorbates' cross-sections by 0 to 23%. A smearing of 0.2 eV can itself change a face's reflections. Quantum wave packets, in tight-binding models fitted to DFT, were run on wide unrelaxed films 4 to 10 nm thick, with a lifetime of 15 fs. Their rise over the bulk's resistivity was the following multiple of this model's for the same finite film: 1.07 to 1.4 for rough Cu(111) and Cu(100), 1.4 to 1.6 for rough Rh(111), 1.6 to 2.4 for rough Mo(100), 0.8 to 0.9 for flat Cu(111), 1.2 to 1.3 for flat Rh(111), and 1.6 to 1.9 for flat Mo(100). On flat Cu(100) they gave a rise of 2 to 4%, where this model gives under 0.5%."], "members": [{"member": "Al3Nb(001), ending in Al", "note": "Its values are averaged over the thermal window at 300 K, and aren't the Fermi level's alone. With one lifetime in place of one path, its drift_lost in r²SCAN is 0.04.", "r²SCAN": 2.19, "PBEsol": 2.19, "LAK": 2.94}, {"member": "Al3Nb(001), ending in Al and Nb", "note": "Its values are averaged over the thermal window at 300 K, and aren't the Fermi level's alone. With one lifetime in place of one path, its drift_lost in r²SCAN is 0.03.", "r²SCAN": 1.41, "PBEsol": 1.51, "LAK": 1.87}, {"member": "Al3Nb(101), ending in Al that lies 0.88 Å above the next layer, of Al (cut 1)", "note": "Its values are averaged over the thermal window at 300 K, and aren't the Fermi level's alone. With one lifetime in place of one path, its drift_lost in r²SCAN is 0.50.", "r²SCAN": 72.85, "PBEsol": 71.29, "LAK": 73.27}, {"member": "Al3Nb(101), ending in Al that lies 0.88 Å above the next layer, of Nb", "note": "Its values are averaged over the thermal window at 300 K, and aren't the Fermi level's alone. With one lifetime in place of one path, its drift_lost in r²SCAN is 0.50.", "r²SCAN": 72.67, "PBEsol": 70.85, "LAK": 72.58}, {"member": "Al3Nb(112)", "note": "Its values are averaged over the thermal window at 300 K, and aren't the Fermi level's alone. With one lifetime in place of one path, its drift_lost in r²SCAN is 0.64.", "r²SCAN": 110.66, "PBEsol": 104.39, "LAK": 111.12}], "agreement": {"margin": 0.3, "all methods": {"on_each_member's_sign": {"agree": 5, "disagree": 0}, "on_each_pair's_order": {"agree": 9, "disagree": 0, "too_close_to_tell": 1}}, "PBEsol against r²SCAN": {"on_each_member's_sign": {"agree": 5, "disagree": 0}, "on_each_pair's_order": {"agree": 9, "disagree": 0, "too_close_to_tell": 1}, "mean_difference": -1.91, "mean_absolute_difference_as_percent_of_the_mean_size": 3.8, "mean_absolute_difference_in_changes_between_members_as_percent_of_their_mean_size": 5.0}, "LAK against r²SCAN": {"on_each_member's_sign": {"agree": 5, "disagree": 0}, "on_each_pair's_order": {"agree": 9, "disagree": 0, "too_close_to_tell": 1}, "mean_difference": 0.4, "mean_absolute_difference_as_percent_of_the_mean_size": 0.8, "mean_absolute_difference_in_changes_between_members_as_percent_of_their_mean_size": 0.6}}}]}